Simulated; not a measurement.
{"material": "amorphous SiO₂/largely crystalline HfO₂ with an oxide layer of 50% Mg and 50% Sm", "family": "dipole layers between amorphous silica and largely crystalline hafnia", "design": {"dopant": "Mg", "codopant": "Sm", "share": 50}, "added_cations_1e14_per_cm2": {"Mg": 3.63, "Sm": 3.63}, "method": "Learned potentials made this structure. NEP89 quenched the two films, and PET-MAD relaxed them, and then, with every mass set to 25 u, melted the middle of the stack at 5000 K, held it at 3200 K for 4.5 ps, cooled it to 1400 K in 9 ps and then to 100 K, and relaxed it. r²SCAN in our DFT code at 500 eV (PAW, Γ point, dipole correction) then relaxed it for up to 12 steps, towards 0.12 eV/Å. Atoms tagged 0 stayed where the potentials put them, and those tagged 2 moved as one body. The undoped stacks' and crystalline oxides' values were calculated beforehand in our DFT code, with the same PAW files. A threshold shift is the vacuum step of a blank, which is the same stack with a layer of HfO₂, less this stack's. The learned potential is poor for open 4f shells, so it melted Y in place of Sm, and only the DFT relaxation tells the two apart. There Sm is trivalent, with its 4f electrons held in the core, so their levels are left out of the gap.", "check_against_measurements": "This method missed its check: for six elements, differences between mean shifts were 0.32 V off, where 0.25 was allowed and predicting no change gives 0.44. That supports a large change's direction, and not its size. The other quantities are unchecked. No measured shift was compared for Sm.", "limits": "There is no silicon channel, gate metal or fixed charge, and the layer was put at the interface by hand. The potentials have no explicit long-range electrostatics. PET-MAD's energies favour large dipoles more than r²SCAN's do, so it probably exaggerates differences between layers. The slab's free faces can set its gap. The melt's height is fixed by an assumed volume for each oxide, which the added thickness mostly repeats.", "note": "This is one small glass. Its step scatters from glass to glass by 0.6 to 1.2 V, depending on the layer, so only the mean of many is a prediction. A state's shares are as our DFT code divides it among the atoms, and another division would give other shares.", "caution": "Some of these results are doubtful; see the notes after them.", "zero_of_the_shifts": "The blank only adds HfO₂ to HfO₂, which should shift nothing, yet its vacuum step lies 0.26 ± 0.05 V from that of the stack with no layer, for an unknown cause. So the zero of these shifts is unsure by about that much, and those from the blank were mostly more negative than the measured ones.", "threshold_shift_of_all_cells_V": {"mean": -0.436, "standard_error": 0.072, "cells": 128, "mean_from_the_stack_with_no_layer": -0.172}, "r2SCAN": {"vacuum_step_hafnia_less_silica_eV": -0.154, "slab_gap_eV": 3.825, "highest_filled_state_shares": {"Si": 0.0, "O": 0.94, "Hf": 0.04, "Mg": 0.0, "Sm": 0.02}, "lowest_empty_state_shares": {"Si": 0.15, "O": 0.66, "Hf": 0.01, "Mg": 0.13, "Sm": 0.03}, "threshold_shift_V": -1.319, "largest_force_left_eV_per_angstrom": 0.095, "dopants": {"Mg": {"effective_coordination_number": 4.23, "oxygen_bond_angstrom": 2.005, "share_of_its_oxygens_on_Si": 0.2, "share_of_its_oxygens_on_Hf": 0.8}, "Sm": {"effective_coordination_number": 5.06, "oxygen_bond_angstrom": 2.295, "share_of_its_oxygens_on_Si": 0.28, "share_of_its_oxygens_on_Hf": 0.78}}, "Si_O_Si_bridges": 45, "oxygens_on_one_Si": 6, "O_O_bonds": 0}, "structure_from_the_learned_potentials": {"cell_angstrom": [10.5, 10.5, 29.0], "elements": "Si Si O O O O O Si O O Si O O O Si O O O Si O O Si Si O O O O Si O O O O Si O Si O Si O Si O O O O O Si O Si Si Si O O Si Si O O O O O O Si O O O O O Si O Si Si O Si O O O O Hf O Hf Hf Hf O O O O O O Hf Hf Hf O O O Hf Hf Hf O O O O O Hf O O O O Hf Hf O O Hf O Hf O O O Hf Hf O O O Hf Hf O O Hf O Hf Hf O Hf O Hf O O O O O O O O O O O O O Mg Mg Sm O Sm Mg O O O Mg Sm Sm O O O O O", "tags": "000111010100000011001001000110110001111011011111100000000101101100010110222122122112112112122112112122221111222212121212121111222122111111112222111111111111111111", "positions_angstrom": [[7.484, 8.54, 6.323], [7.099, 0.85, 6.312], [1.597, 6.34, 5.981], [6.06, 10.197, 12.062], [5.592, 4.628, 12.324], [8.474, 0.449, 11.537], [4.735, 9.194, 8.99], [1.642, 8.95, 11.675], [6.748, 2.186, 5.445], [0.5, 0.87, 10.971], [2.865, 2.581, 6.448], [6.34, 3.605, 7.556], [8.898, 7.745, 6.37], [1.711, 3.65, 6.011], [1.023, 4.974, 6.622], [5.766, 0.5, 7.212], [3.115, 5.338, 12.435], [8.38, 4.872, 12.578], [5.43, 6.338, 6.087], [4.28, 2.982, 5.808], [6.506, 2.339, 11.321], [6.027, 9.98, 8.462], [9.657, 0.68, 8.142], [10.006, 3.108, 11.609], [5.428, 6.012, 7.702], [2.886, 7.628, 7.938], [1.308, 4.886, 8.224], [4.546, 5.511, 13.253], [1.665, 6.31, 10.372], [9.919, 5.189, 6.431], [6.679, 0.364, 9.624], [0.42, 5.471, 12.456], [6.574, 5.019, 8.339], [10.076, 2.051, 8.936], [5.82, 3.424, 6.015], [1.683, 3.156, 10.153], [6.871, 0.731, 11.185], [4.332, 4.637, 14.575], [1.802, 6.131, 11.986], [6.456, 7.503, 5.657], [3.358, 1.354, 10.756], [9.828, 5.14, 10.12], [7.07, 8.876, 7.871], [2.002, 7.651, 12.57], [5.786, 3.769, 10.956], [6.628, 4.698, 9.917], [9.664, 4.754, 11.694], [2.966, 1.207, 12.373], [9.771, 10.299, 10.841], [3.097, 2.569, 8.048], [2.08, 8.963, 5.852], [1.762, 10.338, 6.682], [2.645, 7.499, 6.333], [8.332, 1.097, 7.332], [2.472, 10.2, 8.126], [7.482, 9.965, 5.512], [10.321, 6.966, 8.381], [2.485, 8.842, 10.313], [4.007, 6.961, 5.644], [0.558, 5.839, 9.298], [2.444, 10.107, 12.518], [2.395, 1.121, 5.927], [9.489, 10.022, 9.274], [4.363, 3.595, 10.162], [0.201, 0.15, 7.012], [9.241, 6.435, 7.26], [7.943, 5.784, 7.952], [0.305, 2.366, 10.367], [3.154, 8.936, 8.86], [0.024, 9.031, 11.542], [3.16, 2.632, 9.694], [5.884, 4.93, 5.359], [5.618, 4.148, 21.624], [5.621, 7.649, 21.618], [8.146, 0.655, 21.818], [0.266, 7.85, 19.444], [8.143, 7.653, 21.815], [4.362, 0.648, 23.202], [5.536, 0.61, 19.429], [9.612, 4.151, 23.214], [2.892, 7.645, 21.809], [4.106, 5.979, 19.762], [4.308, 2.356, 19.506], [0.371, 0.661, 21.62], [1.65, 2.438, 19.992], [1.192, 5.838, 19.699], [4.363, 4.146, 23.207], [4.916, 1.155, 15.591], [0.186, 4.516, 16.196], [5.652, 2.4, 23.581], [1.139, 4.03, 14.609], [0.368, 4.148, 21.631], [9.612, 7.652, 23.202], [7.868, 5.847, 17.595], [0.247, 3.892, 19.477], [3.212, 2.394, 23.636], [1.515, 9.439, 20.087], [1.632, 7.936, 18.1], [0.404, 9.403, 23.565], [4.903, 9.663, 15.077], [1.78, 9.399, 22.097], [0.37, 7.647, 21.62], [2.896, 0.651, 21.811], [3.213, 9.396, 23.623], [9.275, 4.424, 18.179], [0.5, 0.65, 19.506], [5.31, 4.254, 19.546], [4.452, 0.725, 17.533], [8.462, 5.906, 23.635], [9.615, 0.652, 23.205], [5.623, 0.658, 21.622], [1.776, 2.398, 22.11], [6.716, 5.845, 19.993], [5.652, 9.399, 23.569], [1.814, 0.628, 18.007], [7.028, 5.901, 22.107], [2.956, 2.323, 17.979], [8.143, 4.152, 21.827], [3.877, 4.329, 17.838], [3.214, 5.901, 23.633], [5.313, 7.619, 19.548], [7.031, 9.403, 22.106], [9.627, 2.145, 19.382], [4.123, 7.571, 17.582], [7.946, 9.121, 18.1], [6.78, 2.429, 19.956], [4.361, 7.646, 23.197], [1.776, 5.896, 22.109], [8.465, 9.402, 23.633], [2.723, 6.181, 18.058], [0.402, 5.903, 23.581], [7.028, 2.402, 22.112], [7.596, 8.898, 16.208], [7.056, 0.501, 18.023], [4.347, 9.437, 19.571], [1.193, 3.475, 17.73], [9.101, 7.261, 18.491], [6.566, 4.207, 17.933], [9.305, 3.012, 15.147], [6.854, 9.305, 19.955], [8.464, 2.401, 23.641], [5.652, 5.9, 23.574], [0.404, 2.398, 23.584], [2.892, 4.147, 21.824], [6.608, 7.493, 18.016], [2.902, 9.441, 18.263], [5.181, 4.246, 16.327], [7.69, 4.303, 14.573], [1.889, 2.217, 12.939], [4.561, 9.208, 13.076], [2.859, 3.374, 14.331], [3.371, 2.363, 15.926], [1.597, 5.837, 16.523], [4.194, 1.205, 13.435], [0.117, 2.754, 13.656], [7.922, 2.477, 18.067], [5.754, 7.796, 15.962], [6.268, 2.612, 15.638], [4.964, 7.052, 13.535], [6.485, 5.728, 15.91], [8.993, 5.612, 15.903], [9.744, 9.702, 18.884]]}, "structure_after_r2SCAN": {"cell_angstrom": [10.5, 10.5, 29.0], "elements": "Si Si O O O O O Si O O Si O O O Si O O O Si O O Si Si O O O O Si O O O O Si O Si O Si O Si O O O O O Si O Si Si Si O O Si Si O O O O O O Si O O O O O Si O Si Si O Si O O O O Hf O Hf Hf Hf O O O O O O Hf Hf Hf O O O Hf Hf Hf O O O O O Hf O O O O Hf Hf O O Hf O Hf O O O Hf Hf O O O Hf Hf O O Hf O Hf Hf O Hf O Hf O O O O O O O O O O O O O Mg Mg Sm O Sm Mg O O O Mg Sm Sm O O O O O", "tags": "000111010100000011001001000110110001111011011111100000000101101100010110222122122112112112122112112122221111222212121212121111222122111111112222111111111111111111", "positions_angstrom": [[7.484, 8.54, 6.323], [7.099, 0.85, 6.312], [1.597, 6.34, 5.981], [6.161, 10.073, 12.005], [5.559, 4.445, 12.336], [8.523, 0.437, 11.523], [4.735, 9.194, 8.99], [1.604, 8.879, 11.647], [6.748, 2.186, 5.445], [0.509, 0.816, 10.924], [2.865, 2.581, 6.448], [6.34, 3.605, 7.556], [8.898, 7.745, 6.37], [1.711, 3.65, 6.011], [1.023, 4.974, 6.622], [5.766, 0.5, 7.212], [3.065, 5.223, 12.319], [8.323, 4.797, 12.466], [5.43, 6.338, 6.087], [4.28, 2.982, 5.808], [6.568, 2.278, 11.302], [6.027, 9.98, 8.462], [9.657, 0.68, 8.142], [10.011, 3.041, 11.616], [5.428, 6.012, 7.702], [2.886, 7.628, 7.938], [1.308, 4.886, 8.224], [4.456, 5.303, 13.206], [1.652, 6.318, 10.335], [9.919, 5.189, 6.431], [6.712, 0.357, 9.598], [0.366, 5.522, 12.406], [6.574, 5.019, 8.339], [10.076, 2.051, 8.936], [5.82, 3.424, 6.015], [1.683, 3.142, 10.155], [6.914, 0.671, 11.171], [4.149, 4.453, 14.517], [1.779, 6.084, 11.94], [6.456, 7.503, 5.657], [3.28, 1.27, 10.703], [9.839, 5.059, 10.097], [7.07, 8.876, 7.871], [2.028, 7.591, 12.536], [5.807, 3.68, 10.934], [6.601, 4.68, 9.913], [9.669, 4.689, 11.689], [2.902, 1.119, 12.331], [9.782, 10.248, 10.802], [3.097, 2.569, 8.048], [2.08, 8.963, 5.852], [1.762, 10.338, 6.682], [2.645, 7.499, 6.333], [8.332, 1.097, 7.332], [2.472, 10.2, 8.126], [7.482, 9.965, 5.512], [10.321, 6.966, 8.381], [2.522, 8.809, 10.321], [4.007, 6.961, 5.644], [0.535, 5.814, 9.296], [2.315, 10.051, 12.5], [2.395, 1.121, 5.927], [9.479, 9.997, 9.237], [4.395, 3.486, 10.139], [0.201, 0.15, 7.012], [9.241, 6.435, 7.26], [7.943, 5.784, 7.952], [0.314, 2.335, 10.371], [3.154, 8.936, 8.86], [-0.004, 8.942, 11.462], [3.145, 2.58, 9.693], [5.884, 4.93, 5.359], [5.635, 3.634, 21.438], [5.637, 7.135, 21.431], [8.162, 0.141, 21.632], [0.226, 7.327, 19.287], [8.159, 7.139, 21.629], [4.378, 0.134, 23.015], [5.567, 0.23, 19.248], [9.628, 3.637, 23.027], [2.908, 7.131, 21.622], [4.15, 5.509, 19.59], [4.254, 1.894, 19.446], [0.388, 0.147, 21.434], [1.638, 1.92, 19.799], [1.207, 5.325, 19.534], [4.38, 3.632, 23.02], [4.756, 0.926, 15.347], [0.081, 4.196, 16.172], [5.668, 1.886, 23.395], [0.682, 3.864, 14.372], [0.384, 3.634, 21.444], [9.628, 7.138, 23.016], [7.719, 5.397, 17.632], [0.183, 3.353, 19.329], [3.229, 1.88, 23.45], [1.54, 8.892, 19.879], [1.498, 7.35, 17.854], [0.42, 8.889, 23.378], [4.785, 9.426, 14.904], [1.796, 8.885, 21.911], [0.386, 7.133, 21.433], [2.912, 0.137, 21.624], [3.229, 8.882, 23.436], [9.236, 4.023, 18.115], [0.522, 0.133, 19.318], [5.335, 3.709, 19.378], [4.555, 0.578, 17.333], [8.478, 5.392, 23.448], [9.632, 0.138, 23.018], [5.639, 0.144, 21.436], [1.792, 1.884, 21.924], [6.793, 5.306, 19.738], [5.668, 8.885, 23.382], [1.859, 0.112, 17.827], [7.044, 5.387, 21.92], [2.926, 1.873, 17.874], [8.16, 3.638, 21.641], [3.864, 3.827, 17.733], [3.23, 5.387, 23.446], [5.256, 7.23, 19.39], [7.047, 8.889, 21.919], [9.644, 1.595, 19.074], [4.023, 7.152, 17.487], [7.955, 8.658, 17.962], [6.775, 1.95, 19.755], [4.377, 7.132, 23.01], [1.792, 5.382, 21.923], [8.481, 8.888, 23.447], [2.712, 5.667, 17.962], [0.419, 5.389, 23.394], [7.044, 1.888, 21.926], [7.632, 8.479, 16.059], [7.072, 0.002, 17.863], [4.338, 9.048, 19.314], [1.131, 3.017, 17.582], [9.019, 6.787, 18.44], [6.526, 3.665, 17.71], [9.182, 2.538, 15.337], [6.841, 8.825, 19.801], [8.48, 1.887, 23.454], [5.668, 5.386, 23.387], [0.42, 1.884, 23.397], [2.909, 3.633, 21.638], [6.544, 7.102, 17.875], [2.787, 8.844, 18.129], [5.1, 3.88, 16.186], [7.634, 4.038, 14.47], [1.839, 2.102, 12.965], [4.508, 9.002, 12.845], [2.52, 3.396, 14.459], [3.17, 2.048, 15.741], [1.796, 5.191, 16.299], [4.213, 1.0, 13.245], [-0.054, 2.305, 13.668], [8.01, 1.965, 17.534], [5.68, 7.486, 15.79], [6.161, 2.308, 15.354], [4.942, 6.82, 13.449], [6.394, 5.346, 15.832], [8.919, 5.28, 15.908], [9.783, 9.192, 18.675]]}, "notes_on_the_results": {"known_limit": "Where our DFT code holds a lanthanide's 4f shell in the core, it uses pslibrary's PAW files with an added f projector. That projector was set by agreement with VASP, so a repeat in VASP isn't wholly independent. "}, "run_times": ["melt and quench of 2 cells with the learned potential PET-MAD, 64 runs (162 atoms): 2,073 to 5,385 s each on 4 vCPUs (AMD EPYC, Intel Xeon).", "r²SCAN relaxation in our DFT code, 128 runs (162 atoms): 126 to 837 s each on 16 vCPUs (AMD EPYC, Intel Xeon).", "HSE06 single point in our DFT code, 4 runs (162 atoms): 454 to 574 s each on 16 vCPUs (AMD EPYC)."]}